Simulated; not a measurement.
{"formula": "Rb5As2I2", "space_group": "Cmce", "property": "relaxed structure and formation energy", "method": {"name": "r²SCAN+rVV10", "program": "dft", "known_error": "On compounds with a large volume per atom in our tests, it missed measured formation enthalpies by 0.06 eV per atom and volumes by 1.7% on average. Its competing phases and elements may have used any of our builds. Put on one zero, their energies agreed within 0.13 meV per atom in nine of ten, but about one magnetic run in fifty ended in another state."}, "notes": ["A learned potential took the relaxation's first steps, and DFT finished it. No distortion of lower symmetry was looked for, except any that an order of spins or orbitals brings, so the crystal may be unstable against one.", "The values with spin–orbit coupling rest on a further run, with no atom moved and the spins started along c. All the others leave it out.", "The hull is built from a list of measured and predicted phases of these elements, in the same method. Most of those were relaxed by a learned potential and then loosely by DFT, which in a few left the potential's cell as it was.", "The states at the Fermi level are averaged over about 0.1 eV.", "A label such as Rb1 counts that element's sites, in the structure's order.", "The formation energy is relative to bcc Rb, grey As and solid I₂.", "Our list of phases has no other structure of this formula, so none was compared.", "r²SCAN+rVV10 can give a metal moments that are too large, or that the real one lacks, and can choose the wrong order."], "caution": "Some of these results are doubtful; see the notes after them.", "values": {"formation_energy_eV_per_atom": -1.041, "energy_above_hull_meV_per_atom": 14, "cohesive_energy_eV_per_atom": 2.51, "band_gap_eV": 0.0, "states_at_fermi_level_per_eV_per_atom": 0.63, "unenhanced_sommerfeld_coefficient_mJ_per_K2_per_mol_of_atoms": 1.47, "density_g_per_cm3": 3.75, "volume_Å3_per_atom": 40.85, "magnetic_order": "ferromagnetic", "kind_of_order_is_decided_in_this_method": false, "net_moment_μB_per_formula_unit": 1.0, "formation_energy_with_spin_orbit_eV_per_atom": -1.036, "band_gap_with_spin_orbit_eV": 0.0, "states_at_fermi_level_with_spin_orbit_per_eV_per_atom": 0.6, "dimensions_of_bonding": 3, "is_polar": false, "nearest_neighbours_Å": {"As–As": 2.42, "Rb–As": 3.51, "Rb–I": 3.59}, "neighbours": {"Rb1": "4 As at 3.71 Å and 2 I at 3.88 Å [RbAs₄I₂ octahedron]", "Rb2": "3 As (2 at 3.51 and 1 at 3.75 Å) and 3 I (1 at 3.59, 1 at 3.60 and 1 at 3.69 Å)", "As": "1 As at 2.42 Å and 8 Rb (4 at 3.51, 2 at 3.71 and 2 at 3.75 Å)", "I": "7 Rb at 3.59 to 3.88 Å"}, "lowest_mixture_of_other_formulas": [{"formula": "RbI", "space_group": "Fm-3m", "share_of_atoms": 0.444, "formation_energy_eV_per_atom": -1.71, "structure_is_from": "the Materials Project"}, {"formula": "Rb5As4", "space_group": "C2/m", "share_of_atoms": 0.429, "formation_energy_eV_per_atom": -0.565, "structure_is_by_analogy": true}, {"formula": "Rb3As", "space_group": "P6_3/mmc", "share_of_atoms": 0.127, "formation_energy_eV_per_atom": -0.417, "structure_is_from": "the Materials Project"}], "energy_above_that_mixture_meV_per_atom": 14}, "structure": {"cell": {"a": 18.452, "b": 8.924, "c": 8.931}, "sites": [["Rb", "4a", 0, 0, 0], ["Rb", "16g", 0.131, 0.1776, 0.323], ["As", "8f", 0, 0.096, 0.596], ["I", "8d", 0.21, 0, 0]], "relaxed_in": "r²SCAN+rVV10", "before_relaxation": {"source": "a calculated one from the Alexandria database", "space_group": "Cmce", "cell": {"a": 18.827, "b": 9.157, "c": 9.168}, "sites": [["Rb", "4a", 0, 0, 0], ["Rb", "16g", 0.1297, 0.1748, 0.3258], ["As", "8f", 0, 0.0951, 0.5951], ["I", "8d", 0.2066, 0, 0]]}}, "notes_on_the_results": {"notes": ["The relaxed crystal is itself among the listed phases, one from Alexandria.", "The magnetic order is undecided, since the lowest states are too close to rank with confidence."]}, "run_times": {"relaxation_and_ground_state": ["The learned potential PET-MAD, first guess at the structure, which DFT may not use (18 atoms): 12 s on 4 vCPUs (AMD EPYC).", "r²SCAN+rVV10 single point, 12 runs: from 16 s (18 atoms, 48 k-points, light settings) to 4.4 min (18 atoms, 48 k-points, spin-polarised, light settings) on 4 vCPUs, summing to 18 min.", "r²SCAN+rVV10 single point (36 atoms, 24 k-points, spin-polarised, light settings): 4 s on one H100 GPU.", "r²SCAN+rVV10 single point (36 atoms, 24 k-points, spin-polarised, light settings): 2.0 min on 16 vCPUs (AMD EPYC).", "r²SCAN+rVV10 relaxation (18 atoms, 48 k-points, spin-polarised, 6 steps): 2.7 min on 4 vCPUs (Intel Xeon Platinum 8488C).", "r²SCAN+rVV10 relaxation, 2 runs (spin-polarised, 2 steps): 44 s (18 atoms, 144 k-points) and 73 s (36 atoms, 72 k-points) on 16 vCPUs (AMD EPYC).", "r²SCAN+rVV10 single point with band energies (18 atoms, 144 k-points, bands at 62 k-points, spin-polarised): 4 s on one H100 GPU.", "r²SCAN+rVV10 single point with band energies (18 atoms, 144 k-points, bands at 17 k-points, spin-polarised): 2.2 min on 4 vCPUs (AMD EPYC).", "r²SCAN+rVV10 single point with density of states (18 atoms, 36 k-points, 288-point k-mesh for the density of states, spin-polarised): 85 s on 4 vCPUs (AMD EPYC 9R45).", "r²SCAN+rVV10+SOC single point with density of states (18 atoms, 36 k-points, 288-point k-mesh for the density of states): 7 s on one H100 GPU.", "Together these used 2.7 vCPU-hours and 15 s of an H100."]}}